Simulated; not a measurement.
{"formula": "Sr2EuMoO6", "space_group": "C2/m", "property": "band gap", "method": {"name": "HSE06, without phonons or spin–orbit coupling", "program": "dft", "known_error": "We have no test on trivalent europium, whose empty 4f level may set the gap, and in our tests on three chalcogenides of divalent europium, whose gaps start from 4f levels, HSE06 was 1 to 1.5 eV narrower than the measured gap."}, "notes": ["The least direct gap is taken within one spin.", "HSE06's band edges were sought on its k-mesh, at points where the ground state's bands lie at or near their edges, and where its own levels pointed to a narrower gap. So a place that symmetry doesn't fix is usually taken from those bands, and is only rough.", "HSE06 with spin–orbit coupling isn't set up here for magnets.", "Spin–orbit coupling, which is left out, splits a partly filled f shell, and may change this gap markedly.", "Coordinates of k are in the reciprocal axes of the conventional cell.", "The remaining notes are on the crystal's structure and ground state.", "r²SCAN can make the volume of a compound of divalent Eu 5% too small. It also binds trivalent Eu too weakly, by about 0.6 eV for each Eu atom beyond its usual error, in our test against measurement.", "r²SCAN can choose the wrong magnetic order in a metal."], "caution": "Some of these results are doubtful; see the notes after them.", "values": {"band_gap_eV": 0.22, "gap_type": "indirect", "valence_top_at": "near k = (0.01, 0.45, −0.49)", "conduction_bottom_at": "zone-boundary point k = (0, 0, 0.5)", "least_direct_gap_eV": 0.29, "least_direct_gap_at": "near k = (0, 0.36, 0.49)", "band_gap_with_spin_orbit_eV": null}, "structure": {"cell": {"a": 10.046, "b": 5.86, "c": 5.933, "beta": 124.38}, "sites": [["Sr", "4i", 0.2458, 0, 0.7287], ["Eu", "2a", 0, 0, 0], ["Mo", "2d", 0, 0.5, 0.5], ["O", "4i", 0.2782, 0, 0.1811], ["O", "8j", 0.0559, 0.2674, 0.332]], "relaxed_in": "r²SCAN", "starting_structure": "a calculated one, made by putting other elements into a structure from the Materials Project or the Crystallography Open Database and relaxing it with the learned potential PET-OMat"}, "ground_state": {"method": "r²SCAN", "program": "dft", "energy_above_hull_meV_per_atom": 12, "band_gap_eV": 0.0, "magnetic_order": "ferromagnetic"}, "notes_on_the_results": {"notes": ["Both edges belong to the majority spin.", "HSE06 can hold up moments and open a false gap in a compound of a 4d or 5d metal that is really a metal, as many ruthenates and molybdates are.", "The remaining notes are on the crystal's structure and ground state.", "The crystal lies 12 meV per atom above another structure of this formula, one built by analogy with a form of Sr₂GdMoO₆, in space group P2_1/c.", "Its Eu has a moment of about 6 μB, which marks it as trivalent, or nearly so. The real trivalent ion has no moment in its ground state, since its orbital moment, which is left out here, cancels its spin. r²SCAN also puts its one empty majority-spin 4f level at or just above the Fermi level, which closes any real gap or makes it far too narrow.", "r²SCAN puts europium's filled 4f states too high, which often closes a gap, and then makes its magnetic order unreliable. In that functional the crystal's electrons nearly fill whole bands, so the real one may well be a semiconductor."]}, "run_times": {"this_property": ["HSE06 single point with band energies, 4 runs (10 atoms, 5×5×5 k-mesh, spin-polarised): from 87 s to 2.8 min (both of those: bands at 17 k-points) on 16 vCPUs (Intel Xeon), summing to 8.9 min.", "PBEsol+U single point, 2 runs (10 atoms, 16 k-points, spin-polarised): 14 to 15 s each on 4 vCPUs (Intel Xeon).", "PBEsol+U search for the lowest filling of the orbitals (10 atoms, 16 k-points, spin-polarised, light settings): 1.9 min on 4 vCPUs (Intel Xeon).", "Together these used 2.5 vCPU-hours."]}}